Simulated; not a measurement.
{"formula": "Rb4ThPu3Se8", "space_group": "R-3m", "property": "orbital make-up of the electronic states", "method": {"name": "r²SCAN+rVV10, with Löwdin's projections of the states", "program": "our DFT code", "known_error": "In our tests on 61 crystals, our DFT code and VASP agreed within 0.05 eV on a centre and 1 point on a share nine times in ten, but another choice of orbitals often changes a share by 10 to 60% of itself, and typically moves a centre by 0.1 eV, or by 0.3 for an early metal's d and 0.7 for a metal's p."}, "notes": ["Our DFT code projects the states on free atoms' orbitals, made orthogonal by Löwdin's method, and our own script averages over energy, so counts and shares are approximate.", "A shell's centre is the mean energy of the middle 80% of its filled states, over all its element's atoms, and its marks are the means around their 10% and 90% points. Its count includes its share of the bonds, so a formally empty shell has one too.", "Energies are from the Fermi level, and states are counted down to −12 eV, or −17 for Rb 4p, Th 6d, Pu 6d and Se 4p. A shell may have gaps between its marks, so its centre is a mean and needn't be a level. Weight in a distant band can pull a mark far out, and the centre too.", "In reality the 5f states of Pu are much changed by spin–orbit coupling and by correlation, which are left out, so their figures are only a rough guide.", "Densities of states are of both spins, and are converged to about 5%, except beside narrow peaks and in dips. Those at the Fermi level are averaged over about 0.1 eV, so beside a steep edge they take in its tail.", "The empty d shell of Rb isn't projected on, though those of Ca, Sr and Ba are. So the other atoms' figures take in part of that weight, and can read up to about a fifth higher than they would beside one of those three.", "The rest of the states lies in shells that aren't named, such as most elements' outer s, or in no orbital, as between the atoms. Most metals' empty p shells aren't projected on, so their neighbours' counts and shares take in part of that weight.", "The d shells of Th and Pu are wide enough to take in part of the neighbours' states, so their weight in the filled states and at the Fermi level can be too high.", "The f shell of Th is empty in the free atom, so its count is mixed in from other states, and its weight in the filled states and at the Fermi level depends much on the projection.", "These states are calculated without spin–orbit coupling, which would split Rb 4p, Se 4p, Th 5f and Th 6d.", "The remaining notes are on the crystal's structure and ground state.", "A partly filled 5f shell has several states in r²SCAN, and a calculation can end in one that is up to 0.1 eV per atom above the lowest, with another gap and another ranking of the magnetic orders. In our tests, r²SCAN's volumes for metals with moments on plutonium ran from 6% too small to 10% too large.", "The ground state's moments on plutonium are the spins alone, without the orbital moments that spin–orbit coupling brings. The real moments on plutonium, and their order, may be quite different, and in many such metals they vanish.", "r²SCAN+rVV10 can give a metal moments that are too large, or that the real one lacks, and can choose the wrong order."], "caution": "The crystal's structure or ground state is in some doubt; see the notes after the results.", "values": {"filled_shells": {"Rb 4p": {"electrons_per_atom": 6.0, "centre_eV": -12.47, "lower_mark_eV": -13.0, "upper_mark_eV": -12.2}, "Th 6d": {"electrons_per_atom": 2.3, "centre_eV": null, "lower_mark_eV": null, "upper_mark_eV": -3.0}, "Th 5f": {"electrons_per_atom": 0.6, "centre_eV": -3.07, "lower_mark_eV": -3.9, "upper_mark_eV": -1.9}, "Pu 6d": {"electrons_per_atom": 1.8, "centre_eV": null, "lower_mark_eV": null, "upper_mark_eV": -3.0}, "Pu 5f": {"electrons_per_atom": 5.5, "centre_eV": -0.99, "lower_mark_eV": -2.1, "upper_mark_eV": -0.5}, "Se 4p": {"electrons_per_atom": 4.7, "centre_eV": -3.5, "lower_mark_eV": -4.6, "upper_mark_eV": -2.7}}, "states_at_the_fermi_level_per_eV_per_atom": 0.59, "mean_states_per_eV_per_atom_in_ranges_from_the_fermi_level": {"−1.5 to 0 eV": 0.65, "−0.3 to 0 eV": 0.22, "0 to 0.3 eV": 0.48, "0 to 1.5 eV": 0.69}, "shares_at_the_fermi_level_percent": {"Pu 5f": 89, "Pu 6d": 5, "Se 4p": 2, "Th 5f": 1, "Th 6d": 1, "the rest": 2}, "states_at_the_fermi_level_per_eV_per_atom_of_its_element": {"Th 6d": 0.1, "Th 5f": 0.11, "Pu 6d": 0.16, "Pu 5f": 2.82, "Se 4p": 0.023}}, "structure": {"cell": {"a": 8.691, "c": 23.607}, "sites": [["Rb", "3a", 0, 0, 0], ["Rb", "9e", 0.5, 0, 0], ["Th", "3b", 0, 0, 0.5], ["Pu", "9d", 0.5, 0, 0.5], ["Se", "6c", 0, 0, 0.2336], ["Se", "18h", 0.1636, 0.8364, 0.5671]], "relaxed_in": "r²SCAN+rVV10", "starting_structure": "a calculated one from the Alexandria database"}, "ground_state": {"method": "r²SCAN+rVV10", "program": "our DFT code", "energy_above_hull_meV_per_atom": 0, "magnetic_order": "ferromagnetic", "kind_of_order_is_decided_in_this_method": false}, "notes_on_the_results": {"notes": ["Part of Th 6d lies far down, among the s bands, which pull its lower mark down to −12.8 eV, and can pull its centre too, which comes out at −4.87 eV, so neither is given as a value.", "Part of Pu 6d lies far down, among the s bands, which pull its lower mark down to −13.6 eV, and can pull its centre too, which comes out at −5.28 eV, so neither is given as a value.", "Within 1.5 eV of the Fermi level the density of states, per eV and atom and averaged over about 0.1 eV, is highest (2.12) at the upper end of that range. Unaveraged, it is under 0.002, as in a gap or a very light band, from about −0.52 to −0.07 eV.", "The remaining notes are on the crystal's structure and ground state.", "The magnetic order is undecided, since the lowest states are too close to rank with confidence.", "The ground state's Fermi level lies less than 0.1 eV above a gap of about 0.5 eV, with 1 electron between them for every 16 atoms. DFT can miss strong correlation in the 5f bands of plutonium, so the real states at the Fermi level may be quite different."]}, "run_times": {"this_property": ["Our DFT code, r²SCAN+rVV10 single point with density of states (16 atoms, 5×5×5 k-mesh, 9×9×9 k-mesh for the density of states, spin-polarised): 2.3 min on 16 vCPUs (Intel Xeon)."]}}